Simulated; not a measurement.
{"formula": "Rb3Ti3O(PO4)3(P2O7)", "space_group": "Pca2_1", "property": "relaxed structure and ground state", "method": {"name": "PBEsol", "program": "dft", "in_general": "The crystal is relaxed with density functional theory in a plane-wave PAW code, using PBEsol, a GGA functional, with spin. DFT starts from a learned potential's guess (PET-MAD or PET-OMat) where that lies near the starting structure, and from the starting structure too where the guess goes far. A few collinear magnetic orders are tried wherever a moment survives, and the relaxation keeps the starting symmetry unless such an order lowers it. All this is at 0 K, for perfectly ordered crystals, without zero-point energy, spin–orbit coupling, a Hubbard U or long-range dispersion forces."}, "values": {"volume_Å3_per_atom": 13.91, "density_g_per_cm3": 3.37, "formation_energy_eV_per_atom": -2.61, "band_gap_eV": 2.75, "least_direct_gap_eV": 2.8, "magnetic_order": "none"}, "structure": {"cell": {"a": 18.379, "b": 6.317, "c": 14.859}, "sites": [["Rb", "4a", 0.1482, 0.1297, 0], ["Rb", "4a", 0.1523, 0.1273, 0.5537], ["Rb", "4a", 0.1768, 0.1495, 0.2787], ["Ti", "4a", 0.0445, 0.7459, 0.1529], ["Ti", "4a", 0.0515, 0.7457, 0.3901], ["Ti", "4a", 0.1474, 0.751, 0.7814], ["P", "4a", 0.0025, 0.2454, 0.4208], ["P", "4a", 0.0102, 0.7548, 0.6236], ["P", "4a", 0.102, 0.2515, 0.7778], ["P", "4a", 0.2225, 0.6387, 0.1288], ["P", "4a", 0.2269, 0.6407, 0.4374], ["O", "4a", 0.0168, 0.7627, 0.0206], ["O", "4a", 0.0293, 0.7625, 0.5235], ["O", "4a", 0.0351, 0.444, 0.1458], ["O", "4a", 0.0405, 0.058, 0.1486], ["O", "4a", 0.048, 0.4436, 0.3987], ["O", "4a", 0.0522, 0.0573, 0.3955], ["O", "4a", 0.0534, 0.2481, 0.8622], ["O", "4a", 0.059, 0.2461, 0.6893], ["O", "4a", 0.0671, 0.7605, 0.8628], ["O", "4a", 0.0696, 0.7481, 0.27], ["O", "4a", 0.0817, 0.7627, 0.679], ["O", "4a", 0.1476, 0.7472, 0.118], ["O", "4a", 0.1499, 0.4519, 0.7797], ["O", "4a", 0.1553, 0.0624, 0.781], ["O", "4a", 0.1556, 0.7535, 0.4119], ["O", "4a", 0.2108, 0.7557, 0.8882], ["O", "4a", 0.2212, 0.4021, 0.1315], ["O", "4a", 0.2272, 0.4044, 0.4323], ["O", "4a", 0.2338, 0.7232, 0.5408], ["O", "4a", 0.2354, 0.7522, 0.7047]], "relaxed_in": "PBEsol", "starting_structure": "a measured one from the Crystallography Open Database", "before_relaxation": {"space_group": "Pca2_1", "cell": {"a": 18.281, "b": 6.293, "c": 14.773}, "sites": [["Rb", "4a", 0.1493, 0.1345, 0], ["Rb", "4a", 0.1544, 0.1315, 0.5541], ["Rb", "4a", 0.1751, 0.1556, 0.2783], ["Ti", "4a", 0.0444, 0.7429, 0.1531], ["Ti", "4a", 0.051, 0.7427, 0.3904], ["Ti", "4a", 0.1474, 0.7527, 0.7808], ["P", "4a", 0.0018, 0.246, 0.4208], ["P", "4a", 0.0098, 0.7555, 0.6241], ["P", "4a", 0.1029, 0.2556, 0.7772], ["P", "4a", 0.2228, 0.645, 0.1281], ["P", "4a", 0.2265, 0.6449, 0.4366], ["O", "4a", 0.0163, 0.7577, 0.0199], ["O", "4a", 0.0284, 0.7577, 0.5237], ["O", "4a", 0.0357, 0.4382, 0.1477], ["O", "4a", 0.0393, 0.0532, 0.1478], ["O", "4a", 0.0494, 0.4421, 0.396], ["O", "4a", 0.0506, 0.0568, 0.396], ["O", "4a", 0.054, 0.2557, 0.8624], ["O", "4a", 0.0594, 0.2524, 0.6902], ["O", "4a", 0.0672, 0.7606, 0.862], ["O", "4a", 0.071, 0.748, 0.269], ["O", "4a", 0.0819, 0.7624, 0.6776], ["O", "4a", 0.1481, 0.7482, 0.1167], ["O", "4a", 0.1518, 0.4552, 0.78], ["O", "4a", 0.1548, 0.0643, 0.7798], ["O", "4a", 0.1546, 0.7575, 0.4126], ["O", "4a", 0.2128, 0.7625, 0.887], ["O", "4a", 0.2221, 0.4075, 0.1323], ["O", "4a", 0.2277, 0.4116, 0.4312], ["O", "4a", 0.2347, 0.7253, 0.5399], ["O", "4a", 0.2357, 0.7586, 0.7039]]}}, "measured": ["The calculation began from the structure of COD 2010096 (Duhlev, Acta Crystallographica Section C, 1994, doi:10.1107/S010827019400079X)."], "notes_on_the_results": {"notes": ["Relaxed Rb₃Ti₃O(PO₄)₃(P₂O₇): space group Pca2_1, 124 atoms in the primitive cell, 13.91 Å³ per atom, 3.37 g/cm³", "Neighbours: Rb1 has 11 O at 2.79 to 3.44 Å [1 more O at 3.60 Å]. Rb2 has 10 O at 2.75 to 3.40 Å [2 more O at 3.60 Å]. Rb3 has 12 O at 2.83 to 3.71 Å [1 more O at 3.76 Å]. Ti1, Ti2 and Ti3 have 6 O at 1.80 to 2.03 Å [TiO₆ octahedron, uneven bonds, angles 85 to 95°]. P1, P2, P3, P4 and P5 have 4 O at 1.49 to 1.63 Å. O1, O2, O4, O6 and O15 have 1 P at 1.53 to 1.55 Å, 1 Ti at 1.94 to 2.03 Å (P–O–Ti 141 to 175°) and 2 Rb at 2.93 to 3.36 Å. O3, O9 and O13 have 1 P at 1.54 Å and 1 Ti at 1.89 to 1.92 Å (P–O–Ti 144 to 174°). O5 has 1 P at 1.54 Å, 1 Ti at 1.91 Å (P–O–Ti 147°) and 2 Rb at 3.50 and 3.60 Å. O7, O8 and O12 have 1 P at 1.53 to 1.55 Å, 1 Ti at 1.96 to 1.98 Å (P–O–Ti 137 to 146°) and 1 Rb at 2.75 to 2.99 Å. O10 has 2 Ti at 1.80 and 1.81 Å (155° apart) and 1 Rb at 3.21 Å. O11, O16 and O20 have 1 P at 1.54 to 1.55 Å, 1 Ti at 1.94 to 1.98 Å (P–O–Ti 145 to 160°) and 1 Rb at 3.11 to 3.23 Å. O14 has 1 P at 1.54 Å, 1 Ti at 1.97 Å (P–O–Ti 136°) and 3 Rb (1 at 3.14, 1 at 3.28 and 1 at 3.40 Å). O17 and O18 have 1 P at 1.49 to 1.50 Å and 3 Rb at 2.83 to 3.12 Å. O19 has 2 P at 1.62 and 1.63 Å (134° apart) and 2 Rb at 2.97 and 3.42 Å. The shortest Rb–P distance is 3.47 Å, Ti–Ti 3.53 Å, Rb–Rb 3.75 Å and Rb–Ti 3.81 Å.", "Formation energy: −2.610 eV per atom, from bcc Rb (space group Im-3m), ω-Ti (space group P6/mmm; PBEsol puts this form 14 meV per atom lower than hcp Ti), black P (space group Cmce; measured enthalpies usually start from red P or else from white P, which lies higher) and O₂ molecules.", "Magnetism: no moments survive from a start with parallel spins.", "Band gap (PBEsol): 2.75 eV, indirect, from Γ to a point near k = (0, 0.33, 0). The least direct gap is 2.80 eV, at Γ. Here k is in the reciprocal axes of the conventional cell."]}, "run_times": {"this_calculation": ["The learned potential PET-MAD, first guess at the structure, which DFT may not use (124 atoms): 45 s on 4 vCPUs (AMD EPYC).", "PBEsol single point, 2 runs (124 atoms): 2.8 min (30 k-points) and 3.3 min (6 k-points, spin-polarised) on 16 vCPUs (Intel Xeon).", "PBEsol relaxation (124 atoms, 6 k-points, 8 steps): 62 s on 16 vCPUs (AMD EPYC).", "PBEsol single point with band energies, 3 runs (124 atoms, 6 k-points): from 56 s (bands at 10 k-points) to 89 s (bands at 24 k-points) on 16 vCPUs (AMD EPYC), summing to 3.7 min.", "Together these used 2.9 vCPU-hours."]}}